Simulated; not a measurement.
{"formula": "Pu2Br3F2", "space_group": "C2/m", "property": "magnetic ground state among collinear orders", "method": {"name": "r²SCAN+U (U = 1 eV on Pu)", "program": "dft", "known_error": "Our tests don't give its error for the magnetic order of a compound of Np or Pu, and it can choose the wrong order, or give one to a crystal that really has none."}, "notes": ["The moments are spins alone, and a site's is that within a sphere whose radius is about 0.4 of its atom's shortest bond.", "The values with spin–orbit coupling rest on a further run, with no atom moved and the spins started along c. All the others leave it out. A small change in an actinide's spin doesn't show that the coupling matters little.", "The moments on plutonium are the spins alone, without the orbital moment, which opposes the spin and is usually as large or larger. The real moments on plutonium, and their order, may be quite different, or they may vanish. With five 5f electrons plutonium's real moment is about 1 μB at most, and with six it is zero, so a larger spin here doesn't mean a larger real moment."], "caution": "Some of these results are doubtful; see the notes after them.", "structure": {"cell": {"a": 13.648, "b": 4.101, "c": 6.691, "beta": 98.75}, "sites": [["Pu", "4i", 0.3268, 0, 0.8009], ["Br", "2a", 0, 0, 0], ["Br", "4i", 0.1341, 0, 0.5206], ["F", "4i", 0.2463, 0, 0.111]], "relaxed_in": "r²SCAN+U (U = 1 eV on Pu)", "starting_structure": "a calculated one from the Alexandria database"}, "values": {"magnetic_order": "ferromagnetic", "kind_of_order_is_decided_in_this_method": false, "net_moment_μB_per_formula_unit": 11.0, "magnetisation_T": 0.69, "site_moments_μB": {"Pu": 4.81}, "with_spin_orbit": {"sizes_of_spin_moments_μB": {"Pu": 4.65}, "net_spin_moment_μB_per_formula_unit": 10.72}, "without_it_on_the_same_k_points": {"sizes_of_spin_moments_μB": {"Pu": 4.81}, "net_spin_moment_μB_per_formula_unit": 11.0}, "list_of_orders": [{"order": "parallel spins", "energy_meV_per_magnetic_atom": 0}, {"order": "spins opposed in none of the Pu–Pu pairs at 4.10 Å, none at 4.15 Å, all at 5.06 Å, all at 6.42 Å and all at 6.62 Å", "energy_meV_per_magnetic_atom": 0.6}, {"order": "spins opposed in none of the Pu–Pu pairs at 4.10 Å, all at 4.15 Å, none at 5.06 Å, none at 6.42 Å and none at 6.62 Å", "energy_meV_per_magnetic_atom": 1.0}, {"order": "spins opposed in none of the Pu–Pu pairs at 4.10 Å, all at 4.15 Å, all at 5.06 Å, all at 6.42 Å and all at 6.62 Å", "energy_meV_per_magnetic_atom": 1.5}]}, "ground_state": {"method": "r²SCAN+U", "program": "dft", "energy_above_hull_meV_per_atom": 21}, "notes_on_the_results": {"notes": ["By their coarse meshes of k-points, the list's energies can be several meV off.", "The magnetic order is undecided, since the lowest states are too close to rank with confidence. One of them has opposed spins and no net moment, and the values are for another. The pairs that Br bridges at over 140° are Pu–Br–Pu at 6.51 Å (180°).", "This is the lowest state found from 16 collinear starts. The list's distances and energies, per Pu, are from rougher runs with fewer k-points, on the structure relaxed from parallel spins. With the full k-points, and relaxed only where that promised a gain, the best other state lies 0.6 meV per Pu higher. The list leaves out further states, from +2.5 up.", "An order of the f orbitals strains the crystal by up to 1.1% and shifts atoms by up to 0.07 Å, which is averaged out in the structure that is given. Before that averaging, Pu has 3 F (1 at 2.37, 1 at 2.41 and 1 at 2.49 Å).", "The electrons with a U may settle in several states, and this is the lowest that a search found in this cell. The orbitals with a U have less symmetry than the starting structure, and the atoms were free to follow. An order of f orbitals can distort a crystal far more here than it really does."]}}